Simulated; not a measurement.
{"formula": "SnSbP", "space_group": "Cm", "property": "optical response and colour of a metal", "method": {"name": "r²SCAN+rVV10", "program": "dft", "known_error": "In our tests on 21 metals, its reflectance near 633 nm missed the measured one by 4 percentage points in the median, but by 19 to 28 in copper, TiN and AuAl₂, and in an earlier test by 38 in VN."}, "notes": ["The spectrum is that of independent particles, without local fields or spin–orbit coupling. The free electrons' damping isn't calculated, but taken as 0.1 eV. The transitions between bands are smeared by 0.1 eV, and their lifetimes, which would smooth peaks and dips, are left out.", "A reflectance is a flat surface's at normal incidence, and the colour is that of its mirror reflection in daylight. They and ε are means over polarisations. The film is free-standing and has that mean ε, and the sunlight is AM1.5G. The sphere is far smaller than the wavelength, and a value for a range is a mean over photon energy.", "The lowest plasmon is taken as the first energy at which ε₁ rises through zero with an ε₂ under 2, or under 5 if that zero is sharp. The strongest peak of energy loss can lie far higher. Over 8 eV ε₁ often grazes zero, so the plasmon can be many eV wide, and another zero could have counted. Its energy hasn't been tested against measurement."], "structure": {"cell": {"a": 14.104, "b": 4.371, "c": 5.285, "beta": 99}, "sites": [["Sn", "2a", 0, 0, 0], ["Sn", "2a", 0.2, 0, 0.7303], ["Sb", "2a", 0.3949, 0, 0.5957], ["Sb", "2a", 0.6002, 0, 0.3069], ["P", "2a", 0.7357, 0, 0.0364], ["P", "2a", 0.8671, 0, 0.3044]], "relaxed_in": "r²SCAN+rVV10", "starting_structure": "a calculated one from the Alexandria database"}, "values": {"unscreened_plasma_energy_of_free_electrons_eV": 3.3, "least_unscreened_plasma_energy_over_polarisations_eV": 2.32, "polarisation_of_plasmon_and_onset": "in the direction in which the crystal conducts best", "lowest_plasmon_eV": 15.39, "interband_onset_eV": null, "reflectance_percent": {"450 nm": 61, "550 nm": 62, "633 nm": 62, "650 nm": 62}, "permittivity_at_633_nm": {"ε1": 0.75, "ε2": 31}, "interband_ε2": {"0.5 eV": 41, "0.75 eV": 31, "1 eV": 33, "1.25 eV": 34, "1.5 eV": 40, "2 eV": 31, "3 eV": 18, "5 eV": 6.9}, "colour_CIELAB": {"L*": 83, "a*": 0, "b*": 1, "C*": 1}, "sunlight_absorbed_by_an_opaque_piece_percent": 40, "daylight_through_a_10_nm_film_percent": 16, "width_of_hyperbolic_range_eV": 0.0, "absorption_of_a_small_sphere_in_water_um2_per_um3": {"400 to 700 nm": 11, "700 to 1350 nm": 2.9}, "mean_interband_ε2_from_800_to_2500_nm": 35}, "ground_state": {"method": "r²SCAN+rVV10", "program": "dft", "energy_above_hull_meV_per_atom": 98, "magnetic_order": "none"}, "notes_on_the_results": {"notes": ["The free electrons' plasma energy is 3.30 eV (4.0 along b, 3.4 at 41° from c and 2.3 at 32° from a). The plasmon is given for light polarised in the direction in which the crystal conducts best. That polarisation's ε₁ first rises through zero at 0.70 eV, but with an ε₂ of 54 that is too damped to count as a plasmon. The lowest zero that is sharp, or has little loss, is the plasmon at 15.39 eV.", "Up to 8 eV, the mean ε₂ of the transitions between bands has a local peak of 40 at 1.4 eV. For light polarised in the direction in which the crystal conducts best, the ε₂ of the transitions between bands is already over 1 at 0.3 eV, the lowest energy that is looked at, so no onset is given. A clear window, in which it stays under 1 just above the plasmon, is looked for only where the plasmon lies under 5 eV.", "At 633 nm, by axis, ε is −14 + 30i along b, −2.4 + 34i at 28° from c and 18 + 30i at 19° from a. Depending on the polarisation, the reflectance runs from 55 to 69%, a contrast of 14 points.", "The absorption of a small sphere of it in water has no strong, clear peak between 0.5 and 5 eV, but rises to 77 μm² per μm³ by 5 eV. The sphere's plasmon needs ε₁ near −3.5 and a small ε₂.", "From 1.42 eV to 2.77 eV, ε₁ is negative for one polarisation and positive for another, and that is the widest of several such stretches. But to count as hyperbolic it has to be larger in size than ε₂ in both, and no such range is 0.05 eV wide. Within that stretch it comes nearest at 2.04 eV, where ε is −13 + 27i along b and 15 + 30i at 23° from a."]}, "run_times": {"this_property": ["r²SCAN+rVV10 single point with independent-particle optics (6 atoms, 360 k-points, 180-point k-mesh for the optics, 80 bands, k·p interpolation between the k-points): 75 s on 4 vCPUs (AMD EPYC)."]}}